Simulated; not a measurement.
{"formula": "AgBiMo2O8", "space_group": "I-4m2", "property": "spin–orbit splittings at the band edges", "method": {"name": "r²SCAN with spin–orbit coupling", "program": "dft", "known_error": "In our tests on 11 semiconductors with no atom heavier than tellurium, r²SCAN's split-off energies were typically 5% under the measured ones (in Carrier and Wei, arXiv:cond-mat/0403409), while its gaps are usually too narrow, and its spin splittings have had only one test against measurement (Sakano et al., arXiv:1205.3005)."}, "notes": ["The bands, and so the gap, were made self-consistent with spin–orbit coupling, with no atom moved.", "Coordinates of k are in the reciprocal axes of the conventional cell.", "The remaining notes are on the crystal's structure and ground state.", "r²SCAN puts Cu's and Ag's filled d levels too high, so such a compound's gap is typically 0.8 to 1.5 eV too narrow, and can close.", "With spin–orbit coupling a gap in r²SCAN is usually too narrow, so it needn't be nearer the real one than the gap without."], "structure": {"cell": {"a": 7.449, "c": 6.644}, "sites": [["Ag", "2a", 0, 0, 0], ["Bi", "2c", 0, 0.5, 0.25], ["Mo", "2b", 0, 0, 0.5], ["Mo", "2d", 0, 0.5, 0.75], ["O", "8i", 0.1946, 0, 0.6519], ["O", "8i", 0.3165, 0, 0.0795]], "relaxed_in": "r²SCAN", "starting_structure": "a calculated one from the Alexandria database"}, "values": {"r²SCAN_gap_without_the_coupling_eV": 2.25, "r²SCAN_gap_with_the_coupling_eV": 1.87, "valence_top_at": "near k = (0.02, 0.01, 0.3)", "conduction_bottom_at": "near k = (0, 0, 0.54)", "valence_spin_splitting_meV": 1, "conduction_spin_splitting_meV": 0}, "ground_state": {"method": "r²SCAN", "program": "dft", "energy_above_hull_meV_per_atom": 61, "magnetic_order": "none"}, "notes_on_the_results": {"notes": ["Without the coupling, neither edge is a threefold level that lies clear of the other bands, so no split-off energy is given.", "Spins at the valence edge: the band's two branches lie 1.4 meV apart. The edge is a valley away from the k-points at which time reversal makes them meet, so it has no linear coefficient.", "Spins at the conduction edge: the band's two branches lie within 1 meV of each other. The edge is a valley away from the k-points at which time reversal makes them meet, so it has no linear coefficient. Of such points the band comes nearest to the edge at the zone-boundary point k = (1, 0, 0), 75 meV higher, near which its branches part by 2αk, with α of 0.43 eV Å across [0 0 1] and next to nothing along it.", "The remaining notes are on the crystal's structure and ground state.", "The crystal lies 61 meV per atom above another structure of this formula, one from OQMD in space group I-4."]}, "run_times": {"this_property": ["r²SCAN+SOC single point with band energies (12 atoms, 45 k-points, with a search for the band edges over many further k-points): 34 s on 16 vCPUs (AMD EPYC)."]}}